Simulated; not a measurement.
{"formula": "Bi2Te2Se", "space_group": "R-3m", "property": "point defect", "of": {"defect": "Te on Bi's site"}, "method": {"name": "HSE06 supercell at one k-point, with the atoms held where r²SCAN+rVV10 left them after a search in PBEsol, and corrected for its size", "program": "VASP 6.6.1, with our DFT code for the band gap and the permittivities, and pydefect 0.10.1 for the correction", "known_error": "This sort of defect wasn't checked systematically, but donors' levels deeper than 0.1 eV were 0.3 eV from measured ones on average, and anion vacancies' 0.5 eV."}, "notes": ["Charges from +1 to −1 were calculated, in a supercell of 50 atoms whose images lie 11.4 Å apart. There, at one mean-value k-point, away from Γ, VASP relaxed ten defect structures with PBEsol, and then, with r²SCAN+rVV10, the best at each charge that the defect held. A relaxation stops, often at its first step in the second functional, once it is predicted to gain under 4 meV more in the first or 8 meV in the second, and that gain is counted. One that runs out of steps may have up to 50 meV left. The size correction (after Kumagai and Oba) uses a static permittivity of 18 to 83 by axis.", "A DX centre isn't ruled out, since the search has missed that deep state of charge −1 in other such donors. Places off the site weren't searched at a charge of +1, and so small an ion may lie lower at one. Only the nearest neighbours are listed, so longer bonds may be left out.", "A shallow level's depth isn't the hybrid's own, since the model takes its mass and permittivity from the study in r²SCAN.", "The remaining notes are on the crystal's structure and ground state.", "The ground state's two gaps alone don't show whether spin–orbit coupling has inverted the bands.", "Without spin–orbit coupling, the gap in r²SCAN+rVV10 of a compound of Pb, Bi or Po can be far wider than the real one, as it is in PbTe and Bi₂Te₃.", "With spin–orbit coupling a gap in r²SCAN+rVV10 is usually too narrow, unless the bands are inverted, so it needn't be nearer the real one than the gap without."], "structure": {"cell": {"a": 4.303, "c": 30.935}, "sites": [["Bi", "6c", 0, 0, 0.3931], ["Te", "6c", 0, 0, 0.2168], ["Se", "3a", 0, 0, 0]], "relaxed_in": "r²SCAN+rVV10", "starting_structure": "a calculated one from the Materials Project"}, "values": {"host_band_gap_eV": 0.71, "stable_charges": [1, 0], "transition_levels": [{"charges": "+1/0", "above_valence_band_eV": 0.71, "below_conduction_band_eV": 0.0, "kind": "shallow donor"}]}, "ground_state": {"method": "r²SCAN+rVV10", "program": "our DFT code", "energy_above_hull_meV_per_atom": 0, "magnetic_order": "none"}, "notes_on_the_results": {"notes": ["VASP then ran HSE06 on three of the defect's structures and on the perfect cell, with the atoms held. Those are the states that were stable in r²SCAN or might become so, and the hybrid hasn't tested any other charge. The valence-band top is the perfect cell's highest level, moved by r²SCAN's step from its k-point to the true top, and the gap of 0.7 eV is HSE06's by our DFT code. These values leave out spin–orbit coupling, which narrows the ground state's gap by 0.31 eV.", "As the Fermi level rises through the gap, the defect's charge goes from +1 to 0. (+1/0) is shallow: no deeper state of its electron was found, and a hydrogen-like model with a calculated band mass of 0.14 free-electron masses binds it by under 0.01 eV. No negative state was found to be stable in the gap (though the crossing (+1/−1) lies only 0.05 eV inside the conduction band).", "Counting from the valence-band top, the study from r²SCAN+rVV10's energies, in the same gap, has (+1/0) shallow, under 0.01 eV from the conduction-band bottom by a hydrogen-like model.", "At a charge of +1, it has 3 Te at 2.91 to 2.95 Å and 3 Se at 3.04 Å, where Bi had 3 Te at 3.04 Å and 3 Se at 3.10 Å."]}, "run_times": {"this_property": ["Our DFT code, r²SCAN single point, 2 runs (5 atoms): 3 s (64 k-points) and 4 s (338 k-points) on 4 vCPUs (AMD EPYC).", "Our DFT code, r²SCAN single point with band energies, 3 runs (5 atoms): from 6 s (147 k-points, bands at 3 k-points) to 7 s (147 k-points, bands at 88 k-points) on 4 vCPUs (AMD EPYC), summing to 19 s.", "Our DFT code, HSE06 single point with band energies (5 atoms, 100 k-points, bands at 4 k-points): 6.5 min on 16 vCPUs (AMD EPYC).", "Our DFT code, r²SCAN DFPT Γ-point phonons, permittivity and Born charges with their ground state (5 atoms, 338 k-points, further k-points of its own for the field's response): 79 s on 16 vCPUs (AMD EPYC).", "pydefect, finite-size charge corrections, 11 runs: 2 to 4 s each on 4 vCPUs, summing to 32 s.", "Its runs, timed or not, include those on the perfect crystal, and the semilocal search for the defect's structures."]}}